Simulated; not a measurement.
{"formula": "IrSbS", "space_group": "Pbca", "property": "point defect", "of": {"defect": "O on S's site"}, "method": {"name": "r²SCAN supercell at one k-point, searched from several starting structures in PBEsol, corrected for its size, and set against HSE06's band edges", "program": "VASP 6.6.1, with our DFT code for the band edges and the permittivity, and pydefect 0.10.1 for the correction"}, "notes": ["Charges from +2 to −2 were calculated, in a supercell of 96 atoms whose images lie 12.3 Å apart. There, at one mean-value k-point, away from Γ, VASP relaxed 15 defect structures with PBEsol, and then, with r²SCAN, the best at each charge that the defect held. A relaxation stops, often at its first step in the second functional, once it is predicted to gain under 4 meV more in the first or 8 meV in the second, and that gain is counted. One that runs out of steps may have up to 50 meV left. The size correction (after Kumagai and Oba) uses a static permittivity of 17.3 to 19.3 by axis.", "O₂ is taken as no richer than at 1000 K and 1 bar, and all else is at 0 K.", "The remaining notes are on the crystal's structure and ground state.", "The gap in r²SCAN is typically 20 to 30% too narrow, by our tests."], "caution": "Some of these results are doubtful; see the notes after them.", "values": {"host_band_gap_eV": 2.08, "stable_charges": [0], "further_charges_may_be_stable": true, "transition_levels": [], "formation_energy_with_fermi_level_at_valence_band_top_eV": {"0": 1.13, "-2": 5.3}, "formation_energy_with_fermi_level_in_mid_gap_eV": 1.13, "growth_for_these_energies": {"favours_the_defect": "most", "chemical_potentials_from_elements_at_0_K_eV": {"O": -1.92, "S": -1.1}, "in_equilibrium_with": ["elemental Ir", "solid IrSb₂ from the Materials Project", "solid SbO₂ from the Materials Project"]}}, "structure": {"cell": {"a": 6.074, "b": 6.159, "c": 12.189}, "sites": [["Ir", "8c", 0.0102, 0.1755, 0.1202], ["Sb", "8c", 0.118, 0.061, 0.3203], ["S", "8c", 0.1226, 0.6905, 0.5675]], "relaxed_in": "r²SCAN", "starting_structure": "a guess, made by putting other elements into another crystal's structure, and relaxing or resizing it with learned potentials"}, "ground_state": {"method": "r²SCAN", "program": "our DFT code", "energy_above_hull_meV_per_atom": 0, "magnetic_order": "none"}, "notes_on_the_results": {"notes": ["Aligned by the mean electrostatic potential, HSE06's valence-band top lies 0.47 eV below r²SCAN's, and its conduction-band bottom 0.20 eV above r²SCAN's, whose gap is 1.42 eV with the supercell's settings. These values leave out spin–orbit coupling, which hardly changes the ground state's gap. Unless it is said below, a deep level stays put while those edges move, so its depth changes by that edge's shift.", "The defect is neutral at every Fermi level, with no level in the gap. No negative state was found to be stable in the gap (though −2 misses by under 0.01 eV).", "At a charge of 0, it has 1 Sb at 2.09 Å and 3 Ir at 2.46 to 2.57 Å, where S had 3 Ir at 2.43 to 2.46 Å and 1 Sb at 2.52 Å.", "These further numbers aren't settled. A state at a charge of −1 isn't counted, since a carrier is too loosely held for this method to be trusted on its energy. If it is counted, then by r²SCAN's own states, at 0, −1 and −2, (0/−1) lies 0.08 eV below the conduction-band bottom. A carrier in a wide orbital is counted from its band edge there, and moves with it from r²SCAN to HSE06. The energy of so spread an electron depends on the cell. At its one k-point, the perfect crystal's lowest empty level lies 0.09 eV above the conduction-band bottom.", "At a charge of −2, where it isn't stable, the last carriers may be the band's own, which only so small a cell holds near the defect. An electron that might trap itself beside it wasn't sought. Only the nearest neighbours are listed, so longer bonds may be left out.", "Another form of this crystal is 4 meV per atom lower, so this one may be unstable to a distortion that this supercell can't hold."], "on_the_method": {"known_error": "This sort of defect wasn't checked systematically, but donors' levels deeper than 0.1 eV were 0.4 eV from measured ones on average, and anion vacancies' 0.6 eV; formation energies were 0.5 eV off for Schottky and Frenkel pairs, nearly all in halides, and a like calculation of neutral oxygen vacancies was 0.8 eV off."}}, "run_times": {"this_property": ["Our DFT code, r²SCAN single point (24 atoms, 24 k-points): 16 s on 4 vCPUs (AMD EPYC).", "Our DFT code, HSE06 single point with band energies (24 atoms, 75 k-points, bands at 6 k-points): 7.0 min on 32 vCPUs (AMD EPYC).", "Our DFT code, r²SCAN single point with band energies (24 atoms, 75 k-points, bands at 4 k-points): 9 s on 16 vCPUs (AMD EPYC).", "Our DFT code, r²SCAN DFPT Γ-point phonons, permittivity and Born charges with their ground state (24 atoms, 48 k-points, further k-points of its own for the field's response): 2.7 min on 16 vCPUs (AMD EPYC).", "pydefect, finite-size charge corrections, 14 runs: 2 to 3 s each on 4 vCPUs, summing to 29 s.", "Its runs, timed or not, include those on the perfect crystal, and any on an element, but not those behind its hull of competing phases."]}}